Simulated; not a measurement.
{"material": "amorphous Sn₅₀In₂₅Zn₂₅ oxide", "nominal_atomic_percent": {"In": 9.52, "O": 61.9, "Sn": 19.05, "Zn": 9.52}, "how_its_cells_were_made": "The learned potential PET-MAD-S 1.6 cooled 6 melts of about 100 atoms (starting temperature 3600 to 4000 K) at 80 to 88 K/ps, with its pressure corrected to DFT's, to 45% of their starting temperature, and then to 300 K in a few ps. VASP, in r²SCAN+rVV10 without spin, then relaxed each glass's atoms and volume at 0 K. Springs kept the hot anions from pairing. So fast a quench leaves more disorder than a real glass has, and the composition may really crystallise or unmix.", "cell": "Number 5 of 6. One cell's values scatter about the glass's.", "atoms_in_the_cell": {"In": 10, "O": 63, "Sn": 19, "Zn": 10}, "structure": {"method": "A learned potential's quench, last relaxed in r²SCAN+rVV10 by our DFT code.", "cubic_cell_side_angstrom": 10.884, "positions_angstrom": {"In": [[3.21, 8.66, 4.38], [1.64, 1.95, 7.31], [9.37, 3.61, 6.67], [0.35, 10.5, 4.72], [3.0, 4.18, 10.82], [10.27, 8.09, 10.52], [9.86, 2.54, 3.27], [1.57, 4.54, 5.17], [4.06, 9.89, 7.11], [4.01, 0.81, 10.07]], "O": [[8.03, 7.93, 8.84], [8.41, 10.43, 6.6], [2.97, 5.65, 6.35], [0.08, 9.91, 0.9], [7.01, 2.83, 0.44], [2.88, 6.56, 3.72], [1.15, 8.63, 5.47], [3.87, 7.6, 1.04], [6.43, 4.01, 3.16], [7.07, 5.67, 10.44], [4.75, 4.89, 1.24], [6.08, 1.4, 2.94], [2.64, 8.6, 8.19], [5.69, 10.61, 0.19], [1.3, 0.86, 3.31], [8.55, 3.43, 4.79], [0.14, 6.79, 2.59], [9.2, 4.22, 2.05], [3.33, 10.7, 5.18], [5.62, 1.7, 6.03], [9.92, 9.19, 3.62], [6.52, 6.76, 7.0], [5.6, 1.53, 8.75], [0.78, 3.88, 10.63], [4.99, 8.95, 3.17], [8.37, 6.73, 4.0], [5.54, 6.33, 4.14], [3.68, 0.43, 2.26], [0.2, 0.74, 6.38], [4.21, 2.54, 0.23], [10.82, 9.0, 8.65], [0.56, 3.89, 3.38], [7.44, 9.86, 2.68], [0.24, 6.1, 5.59], [3.66, 5.93, 9.68], [2.08, 5.25, 1.48], [9.67, 1.43, 1.32], [1.71, 1.46, 0.43], [9.1, 5.26, 7.91], [4.34, 8.17, 6.02], [6.49, 3.95, 8.5], [2.64, 2.67, 5.55], [9.24, 3.19, 9.92], [1.42, 7.64, 0.08], [6.9, 7.14, 1.7], [9.37, 0.65, 3.76], [0.92, 6.25, 8.49], [6.1, 9.76, 7.88], [8.54, 9.13, 0.35], [5.43, 8.03, 9.91], [8.07, 0.28, 9.46], [2.81, 9.99, 10.6], [3.18, 3.36, 8.41], [3.87, 3.16, 3.12], [0.28, 1.04, 8.96], [9.53, 7.94, 6.3], [1.97, 9.07, 2.75], [9.94, 6.0, 0.06], [6.95, 8.93, 5.13], [3.0, 0.5, 8.19], [0.52, 3.69, 6.97], [5.39, 4.32, 6.01], [8.31, 2.06, 7.57]], "Sn": [[6.99, 9.48, 9.89], [5.56, 10.55, 2.18], [10.79, 2.01, 10.64], [6.69, 7.84, 3.49], [4.96, 3.03, 7.46], [7.68, 8.54, 6.92], [9.27, 10.34, 1.89], [4.83, 6.24, 5.97], [7.45, 2.24, 9.45], [5.49, 2.96, 1.75], [3.2, 7.95, 10.0], [1.85, 10.68, 1.52], [10.22, 7.37, 4.38], [0.52, 7.66, 7.17], [3.16, 1.5, 4.01], [2.09, 7.21, 1.97], [5.52, 6.56, 0.47], [7.34, 5.83, 8.53], [0.11, 5.01, 1.58]], "Zn": [[9.66, 0.45, 7.79], [8.25, 4.42, 0.41], [7.99, 4.96, 3.52], [4.22, 5.16, 3.17], [8.12, 10.41, 4.63], [6.42, 2.91, 4.73], [2.53, 5.25, 8.15], [10.52, 5.01, 9.29], [1.44, 10.23, 9.03], [6.84, 0.64, 7.1]]}}, "density": {"method": "The volume that VASP's r²SCAN+rVV10 gave after the learned potential's quench.", "known_error": "It was 4% from the measured density (root mean square) in 45 oxide glasses and dense films.", "g_per_cm3": 6.52}, "thermal_conductivity": {"method": "Calculated by the harmonic theory of Allen and Feldman, in r²SCAN+rVV10 without spin, by our plane-wave PAW DFT code. That relaxed the cell's atoms again at its volume, to 0.003 eV/Å, and found its force constants by perturbation theory, at 500 eV and Γ. They were interpolated to 4×4×4 wavevectors, with the long-ranged forces of the Born charges. A mode's diffusivity sums its couplings to the others by the heat flux, and we gave that sum's delta function a Gaussian's standard deviation of 0.99 meV, which is four spacings of the lower half of the modes. The modes have Bose–Einstein statistics, and the structure is frozen at every temperature. Anharmonicity, the long free paths of sound waves, any electrons' heat and a film's interfaces are left out.", "known_error": "It usually reads low, and it failed its check on films. For about 55 bulk oxide glasses at room temperature, it gave a median 0.8 of the measured value, and 0.65 to 1.1 for eight in ten. About a quarter of those were measured as diffusivities, which we multiplied by our own heat capacities. For 19 oxide and nitride films the median was 0.8 too, but that range was 0.5 to 1.6, and it predicted the changes between one laboratory's films no better than assuming none. In–Zn and In–Ga–Zn oxides read 0.45 to 0.75, and no oxide of Hf or Zr could be checked. Other temperatures are nearly unchecked, and the cold values can be much lower still, as Si₃N₄'s was at 100 K.", "at_300_k_w_per_m_k": 0.823, "along_x_y_and_z_at_300_k_w_per_m_k": [0.778, 0.876, 0.814], "by_temperature_w_per_m_k": {"100 K": 0.468, "150 K": 0.612, "200 K": 0.709, "250 K": 0.776, "300 K": 0.823, "400 K": 0.879, "500 K": 0.91, "600 K": 0.928}}, "dielectric_response": {"method": "Perturbation theory in r²SCAN+rVV10 by our DFT code, on a shifted 2×2×2 mesh, with the ions' part from the harmonic modes at Γ. One soft mode can dominate that part in a cell.", "known_error": "These weren't themselves checked against measurements. In 356 oxide cells both constants were a median 2% above those of a method in VASP, whose static constant erred by about 25% against measured oxides. That one was 1.6 to 1.8 times too high for five of nine films with much La or Zr, and only 0.4 to 0.6 of the four highest measured constants, those of Nb₂O₅, SrTa₂O₆, LaLuO₃ and a bismuth borate.", "electronic_dielectric_constant": 4.41, "static_dielectric_constant": 15.8, "mean_born_charges_e": {"In": 3.35, "O": -2.1, "Sn": 4.04, "Zn": 2.2}}, "run_times": ["r²SCAN+rVV10 relaxation, perturbation theory with a field and Allen–Feldman sums in our DFT code (102 atoms): 640 s on 16 vCPUs (AMD EPYC)."]}